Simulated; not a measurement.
{"formula": "ZrNbGeC", "space_group": "P-3m1", "property": "relaxed structure and formation energy", "method": {"name": "r²SCAN", "program": "dft", "known_error": "On alloys and other crystals with few anions or none in our tests, it missed measured formation enthalpies by 0.05 eV per atom and volumes by 1.5% on average. Its competing phases and elements may have used any of our builds. Put on one zero, their energies agreed within 0.13 meV per atom in nine of ten, but about one magnetic run in fifty ended in another state."}, "notes": ["A learned potential took the relaxation's first steps, and DFT finished it. No distortion of lower symmetry was looked for, except any that an order of spins or orbitals brings, so the crystal may be unstable against one.", "The hull is built from a list of measured and predicted phases of these elements, in the same method. Most of those were relaxed by a learned potential and then loosely by DFT, which in a few left the potential's cell as it was.", "In our tests the cohesive energies of 22 transition metals missed by 0.4 eV per atom on average, and a compound carries its elements' errors in proportion.", "The states at the Fermi level are averaged over about 0.1 eV.", "A label such as C1 counts that element's sites, in the structure's order.", "The formation energy is relative to ω-Zr (lower in r²SCAN than its usual form), bcc Nb, diamond Ge and graphite.", "Our list of phases has no other structure of this formula, so none was compared."], "structure": {"cell": {"a": 3.297, "c": 13.109}, "sites": [["Zr", "2d", "1/3", "2/3", 0.0985], ["Nb", "2d", "1/3", "2/3", 0.4129], ["Ge", "2d", "1/3", "2/3", 0.7389], ["C", "1a", 0, 0, 0], ["C", "1b", 0, 0, 0.5]], "relaxed_in": "r²SCAN", "before_relaxation": {"source": "a calculated one from the Open Quantum Materials Database", "space_group": "P-3m1", "cell": {"a": 3.296, "c": 13.282}, "sites": [["Zr", "2d", "1/3", "2/3", 0.0975], ["Nb", "2d", "1/3", "2/3", 0.4131], ["Ge", "2d", "1/3", "2/3", 0.7395], ["C", "1a", 0, 0, 0], ["C", "1b", 0, 0, 0.5]]}}, "values": {"formation_energy_eV_per_atom": -0.741, "energy_above_hull_meV_per_atom": 53, "cohesive_energy_eV_per_atom": 6.65, "band_gap_eV": 0.0, "states_at_fermi_level_per_eV_per_atom": 0.36, "unenhanced_sommerfeld_coefficient_mJ_per_K2_per_mol_of_atoms": 0.85, "density_g_per_cm3": 7.23, "volume_Å3_per_atom": 15.42, "magnetic_order": "none", "dimensions_of_bonding": 3, "is_polar": false, "nearest_neighbours_Å": {"Nb–C": 2.22, "Zr–C": 2.3, "Nb–Ge": 2.75}, "neighbours": {"Zr": "3 C at 2.30 Å, 3 Ge at 2.86 Å and 9 Zr (3 at 3.21 and 6 at 3.30 Å)", "Nb": "3 C at 2.22 Å, 3 Ge at 2.75 Å and 9 Nb (3 at 2.97 and 6 at 3.30 Å)", "Ge": "3 Nb at 2.75 Å and 3 Zr at 2.86 Å", "C1": "6 Zr at 2.30 Å [CZr₆ octahedron]", "C2": "6 Nb at 2.22 Å [CNb₆ octahedron, angles 84 to 96°]"}, "shortest_distances_of_other_pairs_Å": {"Ge–Ge": 3.3}, "lowest_mixture_of_other_formulas": [{"formula": "Zr3Nb6C8", "space_group": "P-31m", "share_of_atoms": 0.386, "formation_energy_eV_per_atom": -0.828, "structure_is_from": "our own calculations"}, {"formula": "Zr2Nb3Ge4", "space_group": "Pnma", "share_of_atoms": 0.307, "formation_energy_eV_per_atom": -0.776, "structure_is_from": "the Materials Project"}, {"formula": "ZrGe2", "space_group": "Cmcm", "share_of_atoms": 0.171, "formation_energy_eV_per_atom": -0.625, "structure_is_from": "the Materials Project"}, {"formula": "Zr5NbC6", "space_group": "C2/m", "share_of_atoms": 0.136, "formation_energy_eV_per_atom": -0.957, "structure_is_from": "Alexandria"}], "energy_above_that_mixture_meV_per_atom": 53}, "notes_on_the_results": {"notes": ["Through its 3 C, Zr shares edges with 3 Zr, and corners with 9 Zr (Zr–C–Zr 92 to 180°). Through its 3 C, Nb shares edges with 3 Nb, and corners with 9 Nb (Nb–C–Nb 96 to 180°). That count leaves out Ge.", "No lower state came from starting with parallel or opposed spins."]}, "run_times": {"relaxation_and_ground_state": ["The learned potential PET-MAD, first guess at the structure, which DFT may not use (8 atoms): 13 s on 4 vCPUs (AMD EPYC).", "r²SCAN single point, 9 runs: from 6 s (8 atoms, 288 k-points, light settings) to 23 s (16 atoms, 144 k-points, spin-polarised, light settings) on 4 vCPUs (AMD EPYC), summing to 1.9 min.", "r²SCAN single point, 2 runs (16 atoms, spin-polarised, light settings): 14 s (162 k-points) and 16 s (144 k-points) on 16 vCPUs (AMD EPYC).", "r²SCAN relaxation, 2 runs (8 atoms): 7 s (363 k-points, 5 steps) and 9 s (900 k-points, 4 steps) on 16 vCPUs (AMD EPYC).", "r²SCAN single point with band energies (8 atoms, 432 k-points, bands at 221 k-points): 7 s on 16 vCPUs (AMD EPYC).", "Together these used 22 vCPU-minutes."]}}